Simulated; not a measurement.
{"material": "amorphous SiO₂/largely crystalline HfO₂ with an oxide layer of 75% Na and 25% Mo", "family": "dipole layers between amorphous silica and largely crystalline hafnia", "design": {"dopant": "Na", "codopant": "Mo", "share": 25}, "added_cations_1e14_per_cm2": {"Mo": 1.81, "Na": 5.44}, "method": "Learned potentials made this structure. NEP89 quenched the two films, and PET-MAD relaxed them, and then, with every mass set to 25 u, melted the middle of the stack at 5000 K, held it at 3200 K for 4.5 ps, cooled it to 1400 K in 9 ps and then to 100 K, and relaxed it. r²SCAN at 500 eV (PAW, Γ point, dipole correction) then relaxed it for up to 12 steps, towards 0.12 eV/Å. Atoms tagged 0 stayed where the potentials put them, and those tagged 2 moved as one body. The undoped stacks' and crystalline oxides' values were calculated beforehand in the DFT code, with the same PAW files. A threshold shift is the vacuum step of a blank, which is the same stack with a layer of HfO₂, less this stack's.", "check_against_measurements": "This method missed its check: for six elements, differences between mean shifts were 0.32 V off, where 0.25 was allowed and predicting no change gives 0.44. That supports a large change's direction, and not its size. The other quantities are unchecked. No measured shift was compared for Mo. No measured shift was compared for Na.", "limits": "There is no silicon channel, gate metal or fixed charge, and the layer was put at the interface by hand. The potentials have no explicit long-range electrostatics. PET-MAD's energies favour large dipoles more than r²SCAN's do, so it probably exaggerates differences between layers. The slab's free faces can set its gap. The melt's height is fixed by an assumed volume for each oxide, which the added thickness mostly repeats.", "note": "This is one small glass. Its step scatters from glass to glass by 0.6 to 1.2 V, depending on the layer, so only the mean of many is a prediction. A state's shares are as the DFT code divides it among the atoms, and another division would give other shares.", "zero_of_the_shifts": "The blank only adds HfO₂ to HfO₂, which should shift nothing, yet its vacuum step lies 0.26 ± 0.05 V from that of the stack with no layer, for an unknown cause. So the zero of these shifts is unsure by about that much, and those from the blank were mostly more negative than the measured ones.", "threshold_shift_of_all_cells_V": {"mean": -1.388, "standard_error": 0.07, "cells": 127, "mean_from_the_stack_with_no_layer": -1.122}, "r2SCAN": {"vacuum_step_hafnia_less_silica_eV": -1.132, "slab_gap_eV": 1.856, "highest_filled_state_shares": {"O": 0.94, "Si": 0.05, "Hf": 0.0, "Na": 0.01, "Mo": 0.0}, "lowest_empty_state_shares": {"O": 0.39, "Si": 0.01, "Hf": 0.02, "Na": 0.01, "Mo": 0.57}, "threshold_shift_V": -0.291, "largest_force_left_eV_per_angstrom": 0.094, "dopants": {"Mo": {"effective_coordination_number": 4.12, "oxygen_bond_angstrom": 1.804, "share_of_its_oxygens_on_Si": 0.33, "share_of_its_oxygens_on_Hf": 0.44}, "Na": {"effective_coordination_number": 3.87, "oxygen_bond_angstrom": 2.339, "share_of_its_oxygens_on_Si": 0.57, "share_of_its_oxygens_on_Hf": 0.38}}, "Si_O_Si_bridges": 44, "oxygens_on_one_Si": 8, "O_O_bonds": 0}, "structure_from_the_learned_potentials": {"cell_angstrom": [10.5, 10.5, 29.0], "elements": "O O Si O O O O O O Si Si O Si Si Si O O O Si O O O Si O O O Si Si O O Si O O O Si O Si O O Si O O O O O Si O Si O Si Si O O Si Si Si O O O O O Si O O O O Si Si O O O O Hf Hf O Hf O O Hf O Hf O O Hf Hf O Hf O Hf O O O O O O Hf O O O O O Hf O Hf O O Hf Hf O O Hf O O O O O O O O O Hf O O O O Hf O O Hf Hf Hf O O Hf O Hf Hf O O O O O Hf O O Na Na O O O Na Na O Mo Na Na O O O O Mo", "tags": "10000100011111010100010000011110100100011101110110011100100100010010101011121212111122212122221111112211112121212221212212112212111122222222112211111111111111111", "positions_angstrom": [[5.623, 4.582, 10.407], [2.27, 1.735, 8.569], [4.449, 5.534, 6.371], [8.019, 7.15, 5.379], [8.524, 3.012, 6.603], [0.318, 4.829, 10.716], [5.318, 6.712, 5.63], [0.569, 9.319, 8.819], [6.514, 10.289, 7.869], [2.902, 0.772, 9.706], [2.222, 7.776, 12.057], [5.626, 8.671, 9.703], [9.957, 2.426, 12.956], [1.746, 0.316, 12.36], [6.81, 8.898, 8.686], [8.454, 1.809, 13.569], [5.598, 1.404, 6.006], [8.309, 9.092, 9.346], [6.651, 0.181, 6.271], [6.735, 7.722, 7.577], [9.37, 0.597, 8.022], [3.282, 0.675, 12.877], [8.494, 4.187, 7.716], [1.124, 5.967, 8.494], [9.398, 8.479, 7.07], [2.342, 7.92, 7.348], [1.857, 1.486, 6.981], [9.507, 4.025, 10.386], [4.283, 1.102, 10.514], [2.278, 6.826, 13.387], [5.91, 5.028, 14.385], [7.057, 4.287, 8.416], [6.513, 5.948, 15.545], [2.818, 5.676, 6.277], [5.484, 4.293, 8.761], [10.434, 3.68, 13.712], [4.62, 2.615, 6.504], [8.17, 0.663, 5.834], [8.886, 5.684, 7.3], [5.251, 8.272, 11.205], [1.599, 9.21, 12.568], [6.28, 7.008, 11.507], [1.88, 10.378, 6.749], [3.723, 7.918, 11.435], [9.433, 2.673, 11.349], [1.557, 5.689, 10.066], [4.791, 5.529, 7.967], [3.557, 6.866, 14.48], [5.51, 9.695, 12.022], [1.972, 9.331, 7.983], [1.638, 6.504, 7.028], [8.19, 4.982, 10.768], [0.5, 1.121, 13.02], [6.721, 5.395, 11.363], [9.27, 1.555, 6.699], [6.573, 7.714, 5.957], [1.351, 7.137, 10.877], [0.367, 1.914, 6.422], [4.869, 4.063, 5.772], [5.797, 1.776, 12.545], [4.868, 2.918, 8.105], [9.285, 6.987, 6.417], [3.149, 9.836, 8.975], [6.69, 4.952, 12.923], [9.59, 3.572, 8.744], [6.321, 9.27, 5.484], [4.721, 0.682, 12.068], [9.541, 9.507, 8.326], [1.716, 0.701, 10.798], [3.066, 2.214, 6.184], [2.924, 4.982, 10.292], [0.346, 6.641, 6.026], [4.893, 4.438, 19.487], [8.199, 4.24, 19.418], [1.369, 10.41, 18.003], [3.121, 0.421, 22.084], [6.66, 0.166, 19.994], [8.37, 9.513, 21.605], [4.875, 9.333, 19.382], [6.619, 7.108, 23.618], [10.091, 0.949, 18.089], [4.973, 5.663, 17.93], [10.126, 5.115, 19.815], [6.822, 1.347, 18.275], [10.12, 5.669, 22.095], [3.116, 4.295, 23.569], [8.374, 3.004, 23.192], [4.371, 8.2, 14.352], [4.872, 8.256, 23.189], [6.565, 8.117, 19.344], [1.372, 6.785, 21.803], [4.869, 1.54, 21.798], [4.871, 6.787, 21.8], [3.118, 9.545, 23.552], [8.587, 7.929, 17.838], [8.328, 9.096, 19.543], [1.339, 7.832, 17.933], [10.03, 7.162, 15.993], [10.109, 0.096, 19.903], [10.123, 7.964, 19.792], [10.119, 7.107, 23.618], [3.121, 5.668, 22.095], [3.115, 0.14, 19.917], [1.55, 4.108, 19.384], [3.42, 3.125, 18.939], [1.016, 2.411, 18.423], [6.62, 5.671, 22.092], [2.926, 1.301, 18.067], [10.124, 1.854, 23.612], [6.358, 3.092, 19.091], [8.371, 8.259, 23.19], [7.325, 1.891, 16.232], [8.376, 4.263, 21.612], [1.375, 1.539, 21.793], [1.366, 9.51, 21.605], [8.769, 2.448, 18.629], [6.623, 9.551, 23.561], [3.22, 8.117, 19.605], [4.876, 9.512, 21.606], [10.125, 4.297, 23.57], [1.428, 9.118, 19.538], [3.12, 1.851, 23.618], [6.637, 5.416, 20.062], [8.879, 8.732, 14.085], [4.866, 4.261, 21.613], [4.87, 3.004, 23.194], [1.38, 5.33, 17.877], [6.621, 4.298, 23.563], [3.15, 6.791, 17.924], [6.606, 7.0, 17.392], [10.17, 6.629, 18.187], [3.092, 5.48, 19.915], [8.369, 6.788, 21.801], [10.122, 0.42, 22.085], [6.62, 1.857, 23.614], [1.371, 8.254, 23.19], [6.62, 0.422, 22.087], [3.123, 7.105, 23.621], [10.12, 9.549, 23.56], [8.372, 1.539, 21.799], [4.996, 0.471, 18.052], [3.051, 1.001, 16.239], [1.373, 3.003, 23.191], [1.371, 4.259, 21.61], [5.85, 3.408, 14.722], [0.67, 5.516, 14.637], [1.681, 9.773, 15.699], [8.26, 5.502, 17.913], [9.922, 10.14, 16.244], [2.901, 6.609, 15.933], [6.514, 8.491, 13.876], [4.673, 9.812, 15.92], [4.746, 8.17, 17.576], [8.985, 8.642, 15.793], [7.502, 1.415, 11.011], [3.776, 4.143, 12.061], [7.13, 8.53, 16.042], [8.256, 10.462, 18.054], [4.386, 5.485, 14.013], [6.17, 0.295, 14.583], [6.864, 1.851, 14.504]]}, "structure_after_r2SCAN": {"cell_angstrom": [10.5, 10.5, 29.0], "elements": "O O Si O O O O O O Si Si O Si Si Si O O O Si O O O Si O O O Si Si O O Si O O O Si O Si O O Si O O O O O Si O Si O Si Si O O Si Si Si O O O O O Si O O O O Si Si O O O O Hf Hf O Hf O O Hf O Hf O O Hf Hf O Hf O Hf O O O O O O Hf O O O O O Hf O Hf O O Hf Hf O O Hf O O O O O O O O O Hf O O O O Hf O O Hf Hf Hf O O Hf O Hf Hf O O O O O Hf O O Na Na O O O Na Na O Mo Na Na O O O O Mo", "tags": "10000100011111010100010000011110100100011101110110011100100100010010101011121212111122212122221111112211112121212221212212112212111122222222112211111111111111111", "positions_angstrom": [[5.631, 4.504, 10.398], [2.27, 1.735, 8.569], [4.449, 5.534, 6.371], [8.019, 7.15, 5.379], [8.524, 3.012, 6.603], [0.379, 4.706, 10.713], [5.318, 6.712, 5.63], [0.569, 9.319, 8.819], [6.514, 10.289, 7.869], [2.911, 0.764, 9.698], [2.272, 7.618, 12.009], [5.653, 8.558, 9.692], [9.995, 2.229, 12.906], [1.821, 0.171, 12.35], [6.81, 8.898, 8.686], [8.536, 1.484, 13.434], [5.598, 1.404, 6.006], [8.306, 9.117, 9.355], [6.651, 0.181, 6.271], [6.735, 7.722, 7.577], [9.37, 0.597, 8.022], [3.354, 0.551, 12.835], [8.494, 4.187, 7.716], [1.124, 5.967, 8.494], [9.398, 8.479, 7.07], [2.342, 7.92, 7.348], [1.857, 1.486, 6.981], [9.544, 3.938, 10.386], [4.301, 1.084, 10.492], [2.374, 6.59, 13.274], [5.952, 4.599, 14.249], [7.057, 4.287, 8.416], [6.58, 5.493, 15.4], [2.818, 5.676, 6.277], [5.484, 4.293, 8.761], [10.416, 3.457, 13.729], [4.62, 2.615, 6.504], [8.17, 0.663, 5.834], [8.886, 5.684, 7.3], [5.266, 8.115, 11.181], [1.708, 9.06, 12.575], [6.318, 6.868, 11.508], [1.88, 10.378, 6.749], [3.732, 7.767, 11.315], [9.49, 2.554, 11.307], [1.569, 5.613, 10.04], [4.791, 5.529, 7.967], [3.703, 6.474, 14.29], [5.507, 9.55, 11.956], [1.972, 9.331, 7.983], [1.638, 6.504, 7.028], [8.247, 4.916, 10.739], [0.559, 0.951, 12.988], [6.769, 5.259, 11.333], [9.27, 1.555, 6.699], [6.573, 7.714, 5.957], [1.333, 7.046, 10.855], [0.367, 1.914, 6.422], [4.869, 4.063, 5.772], [5.908, 1.56, 12.476], [4.868, 2.918, 8.105], [9.285, 6.987, 6.417], [3.149, 9.836, 8.975], [6.773, 4.67, 12.831], [9.59, 3.572, 8.744], [6.321, 9.27, 5.484], [4.768, 0.54, 11.999], [9.541, 9.507, 8.326], [1.748, 0.612, 10.8], [3.066, 2.214, 6.184], [2.953, 4.927, 10.216], [0.346, 6.641, 6.026], [5.099, 3.78, 19.265], [8.404, 3.581, 19.191], [1.58, 9.757, 17.774], [3.329, -0.295, 21.863], [6.872, -0.507, 19.781], [8.579, 8.797, 21.385], [5.075, 8.695, 19.175], [6.828, 6.392, 23.398], [10.305, 0.31, 17.856], [5.157, 5.039, 17.734], [10.341, 4.443, 19.586], [7.028, 0.706, 18.086], [10.329, 4.953, 21.875], [3.325, 3.579, 23.348], [8.582, 2.288, 22.971], [4.602, 7.746, 14.112], [5.08, 7.54, 22.969], [6.763, 7.474, 19.157], [1.58, 6.069, 21.582], [5.078, 0.824, 21.578], [5.079, 6.071, 21.58], [3.327, 8.829, 23.331], [8.777, 7.294, 17.632], [8.534, 8.455, 19.322], [1.529, 7.177, 17.755], [10.226, 6.605, 15.809], [10.318, -0.578, 19.672], [10.31, 7.295, 19.583], [10.327, 6.391, 23.397], [3.329, 4.952, 21.875], [3.317, -0.524, 19.699], [1.759, 3.459, 19.141], [3.627, 2.493, 18.666], [1.223, 1.759, 18.208], [6.828, 4.955, 21.872], [3.135, 0.657, 17.836], [10.333, 1.138, 23.391], [6.567, 2.434, 18.918], [8.579, 7.543, 22.97], [7.392, 1.416, 16.093], [8.584, 3.547, 21.392], [1.583, 0.823, 21.573], [1.574, 8.794, 21.384], [8.968, 1.79, 18.407], [6.831, 8.835, 23.341], [3.423, 7.463, 19.395], [5.084, 8.796, 21.385], [10.334, 3.581, 23.349], [1.617, 8.47, 19.316], [3.329, 1.135, 23.398], [6.844, 4.758, 19.836], [9.054, 8.144, 13.89], [5.075, 3.545, 21.392], [5.078, 2.288, 22.973], [1.595, 4.682, 17.632], [6.83, 3.582, 23.343], [3.351, 6.168, 17.744], [6.781, 6.418, 17.233], [10.356, 5.981, 17.975], [3.293, 4.809, 19.704], [8.578, 6.072, 21.58], [10.331, -0.296, 21.865], [6.829, 1.141, 23.394], [1.579, 7.538, 22.969], [6.829, -0.294, 21.866], [3.332, 6.389, 23.401], [10.328, 8.833, 23.34], [8.58, 0.823, 21.578], [5.199, -0.163, 17.854], [3.259, 0.372, 16.009], [1.582, 2.287, 22.971], [1.579, 3.543, 21.39], [5.923, 3.005, 14.634], [0.969, 5.115, 14.62], [1.89, 9.121, 15.48], [8.471, 4.853, 17.698], [10.136, 9.566, 16.006], [3.067, 6.2, 15.741], [6.745, 8.036, 13.694], [4.923, 9.254, 15.739], [4.951, 7.56, 17.38], [9.165, 8.071, 15.6], [7.749, 0.987, 11.07], [3.827, 3.844, 11.847], [7.325, 8.003, 15.879], [8.462, 9.825, 17.828], [4.429, 5.04, 13.828], [6.328, -0.134, 14.362], [6.944, 1.454, 14.365]]}, "run_times": ["melt and quench of 2 cells with the learned potential PET-MAD, 64 runs (161 atoms): 1,928 to 7,036 s each on 4 vCPUs (AMD EPYC, Intel Xeon).", "r²SCAN relaxation, 127 runs (161 atoms): 103 to 718 s each on 16 vCPUs (AMD EPYC, Intel Xeon).", "HSE06 single point, 4 runs (161 atoms): 745 to 790 s each on 16 vCPUs (AMD EPYC, Intel Xeon)."]}